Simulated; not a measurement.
{"formula": "HfTaMo2", "space_group": "P4/mmm", "property": "plasma frequency and Fermi velocity", "method": {"name": "r²SCAN", "program": "The DFT code and BoltzTraP2 26.3.1", "known_error": "In our tests on 28 metals, its plasma frequencies missed the measured ones by 13% in the median and were mostly too high, most of all in the magnets Fe and FeSn, at 1.7 and 2.6 times the measured."}, "notes": ["BoltzTraP2 interpolated the bands from 256 irreducible k-points. The sums over the Fermi surface are at 300 K, without spin–orbit coupling. The plasma frequency is Drude's, unscreened. All electrons are taken to have one mean free path λ, which isn't calculated. Correlations that make electrons heavier are left out."], "structure": {"cell": {"a": 3.249, "c": 6.585}, "sites": [["Hf", "1a", 0, 0, 0], ["Ta", "1b", 0, 0, 0.5], ["Mo", "2h", 0.5, 0.5, 0.2622]], "relaxed_in": "r²SCAN", "starting_structure": "a calculated one from the Alexandria database"}, "values": {"plasma_frequency_eV": 7.25, "rms_fermi_velocity_1e5_m_per_s": 5.3, "resistivity_times_mean_free_path_1e-16_ohm_m2": 5.55, "lowest_plasma_frequency_eV": 7.15, "highest_plasma_frequency_eV": 7.3, "resistivity_times_mean_free_path_along_best_axis_1e-16_ohm_m2": 5.41, "resistivity_times_mean_free_path_along_worst_axis_1e-16_ohm_m2": 5.85}, "ground_state": {"method": "r²SCAN", "program": "dft", "energy_above_hull_meV_per_atom": 95, "magnetic_order": "none"}, "notes_on_the_results": {"notes": ["The plasma frequency is 7.30 eV in the ab plane and 7.15 along c, with a root mean square of 7.25. On their own k-mesh, these sums have 1.24 states per eV and atom at the Fermi level.", "The resistivity times λ is 5.41 × 10⁻¹⁶ Ω m² in the ab plane and 5.85 along c, with a harmonic mean of 5.55."]}, "run_times": {"this_property": ["r²SCAN single point with band energies, 3 runs (4 atoms, 576 k-points): from 13 s (bands at 108 k-points) to 24 s (bands at 320 k-points) on 4 vCPUs (Intel Xeon), summing to 52 s.", "BoltzTraP2, band interpolation and Boltzmann transport, 2 runs (4 atoms, 6 bands): 9 s (108 irreducible k-points) and 10 s (256 irreducible k-points) on 4 vCPUs (Intel Xeon).", "Together these used 4.7 vCPU-minutes."]}}